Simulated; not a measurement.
{"formula": "ZrNb4Ru5", "space_group": "P4/mmm", "property": "plasma frequency and Fermi velocity", "method": {"name": "r²SCAN", "program": "The DFT code and BoltzTraP2 26.3.1", "known_error": "In our tests on 28 metals, its plasma frequencies missed the measured ones by 13% in the median and were mostly too high, most of all in the magnets Fe and FeSn, at 1.7 and 2.6 times the measured."}, "notes": ["BoltzTraP2 interpolated the bands from 2079 irreducible k-points. The sums over the Fermi surface are at 300 K, without spin–orbit coupling. The plasma frequency is Drude's, unscreened. All electrons are taken to have one mean free path λ, which isn't calculated. Correlations that make electrons heavier are left out.", "These are the figures of the magnetic order that is given, and can change much with that order."], "caution": "The crystal's structure or ground state is in some doubt; see the notes after the results.", "values": {"plasma_frequency_eV": 4.71, "rms_fermi_velocity_1e5_m_per_s": 3.6, "resistivity_times_mean_free_path_1e-16_ohm_m2": 8.98, "lowest_plasma_frequency_eV": 3.88, "highest_plasma_frequency_eV": 5.08, "resistivity_times_mean_free_path_along_best_axis_1e-16_ohm_m2": 7.57, "resistivity_times_mean_free_path_along_worst_axis_1e-16_ohm_m2": 14.3, "spin_polarisation_of_current_percent": 7}, "structure": {"cell": {"a": 3.212, "c": 15.607}, "sites": [["Zr", "1a", 0, 0, 0], ["Nb", "2g", 0, 0, 0.2051], ["Nb", "2g", 0, 0, 0.4016], ["Ru", "1d", 0.5, 0.5, 0.5], ["Ru", "2h", 0.5, 0.5, 0.1062], ["Ru", "2h", 0.5, 0.5, 0.3042]], "relaxed_in": "r²SCAN", "starting_structure": "a calculated one from the Alexandria database"}, "ground_state": {"method": "r²SCAN", "program": "dft", "energy_above_hull_meV_per_atom": 82, "magnetic_order": "ferromagnetic", "kind_of_order_is_decided_in_this_method": false}, "notes_on_the_results": {"notes": ["The plasma frequency is 5.08 eV in the ab plane and 3.88 along c, with a root mean square of 4.71.", "The resistivity times λ is 7.57 × 10⁻¹⁶ Ω m² in the ab plane and 14.3 along c, with a harmonic mean of 8.98.", "The mean plasma frequency is 3.45 eV for the majority spin and 3.21 eV for the minority spin, which add in squares. In these sums the two spins have 0.74 and 0.31 states per eV and atom, with root-mean-square velocities of 3.14 and 4.52 × 10⁵ m/s. With one relaxation time, the current's spin polarisation is 7%, in favour of the majority spin.", "The remaining notes are on the crystal's structure and ground state.", "The magnetic order is undecided, since the lowest states are too close to rank with confidence. DFT often gives a metal weak moments that the real one lacks, so this one's may not be real.", "The ground state leaves out spin–orbit coupling, which is strong on Ru, and can change or remove the moments, and with them the order and any gap."]}, "run_times": {"this_property": ["r²SCAN single point with band energies, 14 runs (10 atoms, 576 k-points, spin-polarised): from 17 s (bands at 63 k-points) to 41 s (bands at 320 k-points) on 16 vCPUs, summing to 6.6 min.", "BoltzTraP2, band interpolation and Boltzmann transport, 5 runs (10 atoms): from 6 s (21 bands, 63 irreducible k-points) to 45 s (24 bands, 2,079 irreducible k-points) on 4 vCPUs (AMD EPYC), summing to 79 s.", "Together these used 1.8 vCPU-hours."]}}